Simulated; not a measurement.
{"formula": "CaIrIn2", "space_group": "Cmcm", "property": "relaxed structure and formation energy", "method": {"name": "r²SCAN", "program": "dft", "known_error": "On alloys and other crystals with few anions or none in our tests, it missed measured formation enthalpies by 0.05 eV per atom and volumes by 1.5% on average. Its competing phases and elements may have used any of our builds. Put on one zero, their energies agreed within 0.13 meV per atom in nine of ten, but about one magnetic run in fifty ended in another state."}, "notes": ["A learned potential took the relaxation's first steps, and DFT finished it. No distortion of lower symmetry was looked for, except any that an order of spins or orbitals brings, so the crystal may be unstable against one.", "The values with spin–orbit coupling rest on a further run, with no atom moved. All the others leave it out.", "The hull is built from a list of measured and predicted phases of these elements, in the same method. Most of those were relaxed by a learned potential and then loosely by DFT, which in a few left the potential's cell as it was.", "In our tests the cohesive energies of 22 transition metals missed by 0.4 eV per atom on average, and a compound carries its elements' errors in proportion.", "The states at the Fermi level are averaged over about 0.1 eV.", "The formation energy is relative to fcc Ca, fcc Ir and tetragonal In."], "caution": "Some of these results are doubtful; see the notes after them.", "structure": {"cell": {"a": 4.272, "b": 10.49, "c": 7.985}, "sites": [["Ca", "4c", 0, 0.0653, 0.25], ["Ir", "4c", 0, 0.7819, 0.25], ["In", "8f", 0, 0.3524, 0.0511]], "relaxed_in": "r²SCAN", "before_relaxation": {"source": "a calculated one from the Alexandria database", "space_group": "Cmcm", "cell": {"a": 4.213, "b": 10.553, "c": 8.23}, "sites": [["Ca", "4c", 0, 0.065, 0.25], ["Ir", "4c", 0, 0.7801, 0.25], ["In", "8f", 0, 0.3528, 0.0497]]}}, "values": {"formation_energy_eV_per_atom": -0.556, "energy_above_hull_meV_per_atom": 0, "cohesive_energy_eV_per_atom": 4.06, "band_gap_eV": 0.0, "states_at_fermi_level_per_eV_per_atom": 0.49, "unenhanced_sommerfeld_coefficient_mJ_per_K2_per_mol_of_atoms": 1.14, "density_g_per_cm3": 8.58, "volume_Å3_per_atom": 22.36, "magnetic_order": "none", "formation_energy_with_spin_orbit_eV_per_atom": -0.547, "band_gap_with_spin_orbit_eV": 0.0, "states_at_fermi_level_with_spin_orbit_per_eV_per_atom": 0.49, "dimensions_of_bonding": 3, "is_polar": false, "nearest_neighbours_Å": {"Ir–In": 2.76, "Ca–Ir": 2.97}, "neighbours": {"Ca": "3 Ir (1 at 2.97 and 2 at 3.12 Å) and 10 In (4 at 3.33, 2 at 3.41 and 4 at 3.47 Å)", "Ir": "6 In (4 at 2.76 and 2 at 2.79 Å) and 3 Ca (1 at 2.97 and 2 at 3.12 Å)", "In": "3 Ir (2 at 2.76 and 1 at 2.79 Å), 4 In (2 at 3.14, 1 at 3.18 and 1 at 3.20 Å) and 5 Ca (2 at 3.33, 1 at 3.41 and 2 at 3.47 Å)"}, "lowest_mixture_of_other_formulas": [{"formula": "CaIrIn4", "space_group": "Pmma", "share_of_atoms": 0.5, "formation_energy_eV_per_atom": -0.466, "structure_is_from": "the Materials Project"}, {"formula": "CaIn2", "space_group": "P6_3/mmc", "share_of_atoms": 0.25, "formation_energy_eV_per_atom": -0.594, "structure_is_from": "the Materials Project"}, {"formula": "CaIr2", "space_group": "P6_3/mmc", "share_of_atoms": 0.25, "formation_energy_eV_per_atom": -0.545, "structure_is_by_analogy": true}], "energy_above_that_mixture_meV_per_atom": -38}, "notes_on_the_results": {"notes": ["Another structure of this formula, one from the Materials Project in space group Pnma, lies 4 meV per atom below the crystal, which counts as a tie, and has nearly the same volume.", "The relaxed crystal is itself among the listed phases, one built by analogy with a form of SrIrIn₂.", "No lower state came from starting with parallel or opposed spins."]}, "run_times": {"relaxation_and_ground_state": ["The learned potential PET-MAD, first guess at the structure, which DFT may not use (8 atoms): 12 s on 4 vCPUs (AMD EPYC).", "r²SCAN single point, 7 runs (8 atoms): from 10 s (240 k-points, light settings) to 32 s (240 k-points, spin-polarised, light settings) on 4 vCPUs, summing to 2.1 min.", "r²SCAN single point, 4 runs (16 atoms, spin-polarised, light settings): from 11 s (120 k-points) to 21 s (150 k-points) on 16 vCPUs, summing to 68 s.", "r²SCAN relaxation, 2 runs (8 atoms): 12 s (240 k-points, 7 steps) and 17 s (480 k-points, 6 steps) on 16 vCPUs.", "r²SCAN single point with band energies (8 atoms, 240 k-points, bands at 244 k-points): 12 s on 16 vCPUs (AMD EPYC).", "r²SCAN single point with density of states (8 atoms, 108 k-points, 864-point k-mesh for the density of states): 28 s on 4 vCPUs (Intel Xeon).", "r²SCAN+SOC single point with density of states (8 atoms, 108 k-points, 864-point k-mesh for the density of states): 23 s on 16 vCPUs (AMD EPYC).", "Together these used 46 vCPU-minutes."]}}